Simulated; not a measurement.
{"formula": "Hf2Co21B6", "space_group": "Fm-3m", "property": "electric field gradients and quadrupole couplings", "method": {"name": "r²SCAN", "program": "dft", "known_error": "In our tests on 74 crystals, none a known magnet or with a U, 83 quadrupole couplings lay typically 10% from the measured ones, but small ones can be far off, and in four salts with nearly degenerate d orbitals Fe's Mössbauer splittings were mostly 1.6 to 3 times too large."}, "notes": ["The gradients are for atoms at rest. Vzz is the tensor's principal value of largest size. A coupling is the size of eQVzz/h, for the isotope's tabulated quadrupole moment Q (Stone, IAEA, INDC(NDS)-0833, 2021). A site's number counts its element's sites in the structure's order.", "Spin–orbit coupling is left out, which can move the gradients at and beside Hf. In our tests it moved some heavy elements' by next to nothing, and Bi's in Bi₂Se₃ by over half.", "The gradients are those of the magnetic state, whose order, uneven filling of the orbitals or slight distortion can give a site a gradient or an asymmetry that the structure's symmetry forbids. Where it makes a site's atoms differ, the largest is given. An NQR line leaves out the hyperfine field of that order, which would split it.", "The remaining notes are on the crystal's structure and ground state.", "r²SCAN puts the magnetic metals Cr, Fe and Co too low in energy beside many of their compounds, so one that has been made can seem unstable, most of all where that element is among its competing phases.", "r²SCAN can give a metal moments that are too large, or that the real one lacks, and can choose the wrong order."], "caution": "Some of these results are doubtful; see the notes after them.", "values": {"sites": {"Hf": {"Vzz_1e21_V_per_m2": 0.0}, "Co1": {"Vzz_1e21_V_per_m2": 0.0}, "Co2": {"Vzz_1e21_V_per_m2": -0.39, "asymmetry": 0.0, "isotope": "59Co", "quadrupole_coupling_size_MHz": 3.93, "highest_NQR_line_MHz": 0.843}, "Co3": {"Vzz_1e21_V_per_m2": 4.98, "asymmetry": 0.52, "isotope": "59Co", "quadrupole_coupling_size_MHz": 50.5, "highest_NQR_line_MHz": 10.5}, "B": {"Vzz_1e21_V_per_m2": 0.31, "asymmetry": 0.0, "Vzz_axis": "along ⟨100⟩", "isotope": "11B", "quadrupole_coupling_size_MHz": 0.303, "highest_NQR_line_MHz": 0.152}}}, "structure": {"cell": {"a": 10.525}, "sites": [["Hf", "8c", 0.25, 0.25, 0.25], ["Co", "4a", 0, 0, 0], ["Co", "32f", 0.3863, 0.3863, 0.3863], ["Co", "48h", 0, 0.1718, 0.1718], ["B", "24e", 0.2704, 0, 0]], "relaxed_in": "r²SCAN", "starting_structure": "a calculated one from the Materials Project"}, "ground_state": {"method": "r²SCAN", "program": "dft", "energy_above_hull_meV_per_atom": 44, "magnetic_order": "ferromagnetic"}, "notes_on_the_results": {"notes": ["Among the atoms of B, Vzz lies along 3 different directions.", "By Löwdin's projections, B's p orbital along the axis of Vzz holds 0.99 electrons, and the two across it 1.02 each on average. These counts move charge from anions to cations, so they compare only between sites with like neighbours, and to about 0.03 electron. In our tests an imbalance of under 0.2 electron followed the gradient poorly.", "At Co2 and Co3, a coarser mesh of k-points may change the gradient by up to a quarter, or by 0.04 × 10²¹ V/m² where it is small."]}, "run_times": {"this_property": ["r²SCAN single point with electric field gradients, 2 runs (29 atoms, spin-polarised): 5.1 min (6×6×6 k-mesh) and 5.9 min (7×7×7 k-mesh) on 16 vCPUs (AMD EPYC).", "r²SCAN single point (29 atoms, 7×7×7 k-mesh, spin-polarised): 4.8 min on 16 vCPUs (AMD EPYC).", "Together these used 4.2 vCPU-hours."]}}